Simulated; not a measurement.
{"formula": "Au4Zn4Sn", "space_group": "I4/m", "property": "plasma frequency and Fermi velocity", "method": {"name": "r²SCAN", "program": "The DFT code and BoltzTraP2 26.3.1", "known_error": "In our tests on 28 metals, its plasma frequencies missed the measured ones by 13% in the median and were mostly too high, most of all in the magnets Fe and FeSn, at 1.7 and 2.6 times the measured."}, "notes": ["BoltzTraP2 interpolated the bands from 1352 irreducible k-points. The sums over the Fermi surface are at 300 K, without spin–orbit coupling. The plasma frequency is Drude's, unscreened. All electrons are taken to have one mean free path λ, which isn't calculated. Correlations that make electrons heavier are left out."], "structure": {"cell": {"a": 8.241, "c": 4.645}, "sites": [["Au", "8h", 0.2715, 0.3822, 0], ["Zn", "8h", 0.0681, 0.64, 0], ["Sn", "2a", 0, 0, 0]], "relaxed_in": "r²SCAN", "starting_structure": "a calculated one from the Alexandria database"}, "values": {"plasma_frequency_eV": 7.12, "rms_fermi_velocity_1e5_m_per_s": 10.8, "resistivity_times_mean_free_path_1e-16_ohm_m2": 10.9, "lowest_plasma_frequency_eV": 7.04, "highest_plasma_frequency_eV": 7.29, "resistivity_times_mean_free_path_along_best_axis_1e-16_ohm_m2": 10.7, "resistivity_times_mean_free_path_along_worst_axis_1e-16_ohm_m2": 11.0}, "ground_state": {"method": "r²SCAN", "program": "dft", "energy_above_hull_meV_per_atom": 124, "magnetic_order": "none"}, "notes_on_the_results": {"notes": ["The plasma frequency is 7.04 eV in the ab plane and 7.29 along c, with a root mean square of 7.12. On their own k-mesh, these sums have 0.29 states per eV and atom at the Fermi level.", "The resistivity times λ is 11.0 × 10⁻¹⁶ Ω m² in the ab plane and 10.7 along c, with a harmonic mean of 10.9."]}, "run_times": {"this_property": ["r²SCAN single point with band energies (9 atoms, 320 k-points, bands at 75 k-points): 21 s on 4 vCPUs (Intel Xeon).", "r²SCAN single point with band energies, 7 runs (9 atoms, 320 k-points): from 15 s (bands at 181 k-points) to 20 s (bands at 320 k-points) on 16 vCPUs (Intel Xeon), summing to 2.1 min.", "BoltzTraP2, band interpolation and Boltzmann transport, 4 runs (9 atoms): from 13 s (6 bands, 527 irreducible k-points) to 29 s (7 bands, 1,352 irreducible k-points) on 4 vCPUs (Intel Xeon), summing to 74 s.", "Together these used 40 vCPU-minutes."]}}